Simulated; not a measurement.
{"defect": "interstitial B", "place": "1.2 Å from the electrode's outer plane at interface 1", "stack": "monoclinic ZrO₂(010) between TiN(001) electrodes with 5.5 more O per nm²", "series": ["Interstitial B, in a stack of monoclinic ZrO₂(010) between TiN(001) electrodes with 5.5 more O per nm², by its depth", "Interstitials at interface 1, in a stack of monoclinic ZrO₂(010) between TiN(001) electrodes with 5.5 more O per nm², by the element", "Interstitial B at the interface, for monoclinic ZrO₂ between electrodes, by the electrode"], "model": "The clean cell has 300 atoms and an area of 108 Å², with sides of 10.7 and 10.8 Å. It repeats the electrode and the oxide with no vacuum, so it's a shorted capacitor with two interfaces, whose outer planes of metal are 22.0 Å apart. The electrode is 5 atomic planes of rock-salt TiN(001). It's strained by +3.3% and −2.3% in the plane, to fit the oxide, which has r²SCAN's lattice. The oxide has 6 O atoms beyond its formula for each interface. From interface 1 to 2, its planes of 8 cations have 14, 16, 16, 16, 16, 16, 16 and 14 O atoms before, between and after them. The learned potential PET-MAD annealed its faces from 2200 K, with springs that kept the electrode whole and the layers from mixing. r²SCAN took the lowest of 3 such stacks, tried 14 local disturbances on it (none of the last round lowered it by over 0.06 eV), and relaxed its atoms and period. It is one model, and a real interface has many structures.", "method": "Plane-wave PAW DFT, with waves that fade out about a cutoff of 510 eV and end at 561, a shifted 2×2×1 k-mesh and 0.2 eV of Gaussian smearing, extrapolated to none. The meta-GGA r²SCAN relaxed all the atoms. The screened hybrid HSE06, the meta-GGA LAK and the GGA PBEsol are single points on its structures. Each functional's last run had a search for lower electronic states, and a free spin unless a note says otherwise. A hybrid gives the oxide the widest gap of these, and is the least suited to the metal. The learned potential PET-MAD tried it in 14 voids of this region, and relaxed 29 more starts around the best. r²SCAN relaxed 5 of the resulting forms. Before r²SCAN's lowest form was chosen, another learned potential relaxed 64 distortions of the best so far, and r²SCAN relaxed 3 of the new forms that it gave. The lattice is the clean stack's. Every formation energy includes r²SCAN's step to a 4×4×1 mesh, which is +0.23 eV. The oxide's band edges are its bulk's in the same functional, lined up by the potential at its inner atoms. The cell is neutral, so any charge on the defect comes from the electrodes, whose Fermi level sets it. Every value is for this cell's 9.2 × 10¹³ defects per cm², with no correction to a lone defect. Inside the oxide that density favours smaller charges, lowers a positive defect's levels and raises a negative one's. No value has vibrations or temperature.", "known_errors": "Against 10 measured barriers for electrons, in stacks with stoichiometric interfaces, HSE06 was 1.34 eV off on average (42% of their size), mostly too low. That failed our check, as it did no better between like cases than predicting no change. Against 8 measured barriers for electrons, in stacks with oxidised interfaces, HSE06 was 0.80 eV off on average (25% of their size), mostly too low. That failed our check, as it did no better between like cases than predicting no change. A defect's shift of the barrier had the measured sign in 9 of 9 cases in HSE06, as a median over sites, though 7 of those medians were under 0.1 eV. No formation energy or size of a shift was checked. Where this model's barriers differ from a real gate's, a defect inside the oxide can take another charge there, and its energy differs by about its charge times that. In r²SCAN, doubling the cell's area (at one k-point) lowered the formation energies of charged defects inside the oxide by 0.07 to 0.21 eV in HfO₂ (four cases, averaging 3.5% of their mean size) and by 0.4 to 0.5 eV in SiO₂ (three, 23%). It moved two in amorphous Al₂O₃ by −0.1 and +0.7 eV, the second of which had rebuilt the small cell's glass, and two at an interface by up to 0.06 eV. A harder search, from other random starts, agreed within 0.02 eV in 22 of 23 sampled cases, and lowered one O vacancy in a glass by 1.4 eV (23%). Both used only PET-MAD. Further starts from another learned potential lowered 5 of 50 cases by over 0.1 eV, by a median of 0.4 eV (19%) and up to 4.8, and the method says whether this case had those. No search annealed, so a lower form can still be missed, above all in a glass.", "notes": ["In r²SCAN the bonding also changed over 5 Å from the defect (Ti118–O125), which is particular to this model, and the bands' shifts include that dipole."], "conventions": "A formation energy exchanges atoms with α-rhombohedral B. A solid element has its r²SCAN structure and no spin. Edges and peaks count from the Fermi level, and the near atoms' places from the defect, with z rising through the oxide from interface 1 to 2. The barrier runs from the Fermi level to the oxide's conduction edge. The bands' shift fades towards a far electrode because the two are shorted. The barrier's shift follows that of the bands back to the nearer interface, and a positive one raises the electrode's effective work function. A peak is one in the density of Kohn–Sham states on the oxide's atoms near the defect, between −5 and +2.8 eV, and isn't a charge transition level. An orbital of both spins that lay wholly on those atoms would count as two states.", "formation_energy_eV": {"HSE06": -1.61, "LAK": -0.72, "r²SCAN": -1.33, "PBEsol": -1.77}, "electron_barrier_of_the_clean_interface_eV": {"HSE06": 1.68, "LAK": 1.42, "r²SCAN": 1.39, "PBEsol": 1.18}, "shift_of_that_barrier_eV": {"HSE06": -0.11, "LAK": -0.14, "r²SCAN": -0.14, "PBEsol": -0.12}, "agreement_of_the_functionals": {"formation_energy": "the same sign in all, with a spread of 1.05 eV, or 77% of its mean size", "shift_of_the_barrier": "the same sign in all, with a spread of 0.03 eV, or 24% of its mean size"}, "relaxed_structure": {"r²SCAN": {"bonds_angstrom": {"B301": {"O121": 1.35, "O294": 1.35, "N97": 1.44}}, "new_bonds_between_host_atoms_angstrom": {"Ti111–O292": 1.96, "Ti118–O125": 2.13, "O127–Zr131": 2.26}, "broken_bonds_angstrom": {"Ti103–O292": 2.99, "Ti114–O294": 2.94, "O124–Zr130": 2.89, "Zr131–O152": 3.62}, "largest_move_of_a_host_atom_angstrom": {"within 5 Å": 0.8, "beyond": 0.54}, "near_atoms_angstrom": {"B301": [0.0, 0.0, 0.0], "O121": [-0.57, -1.1, 0.53], "O294": [1.18, 0.46, 0.47], "N97": [-0.35, 0.45, -1.32], "Ti103": [1.95, -0.02, -1.46], "Ti104": [-0.67, -1.95, -1.35], "Ti115": [-2.43, 0.94, -1.17], "O128": [-2.53, 1.19, 0.77], "Ti114": [0.07, 2.69, -1.07], "O124": [-0.12, 2.87, 0.72], "N100": [1.53, -2.17, -1.33], "Zr131": [2.41, 0.16, 1.98], "Zr134": [-0.77, -2.23, 2.28], "N98": [-2.66, -1.43, -1.35], "N109": [2.15, 2.1, -1.4], "O143": [0.9, -0.84, 3.08], "Ti76": [-0.31, 0.44, -3.44]}}}, "other_minima_without_the_electronic_search": {"r²SCAN": [{"eV_higher": 0.16, "bonded_to": "two O and one N"}, {"eV_higher": 0.27, "bonded_to": "three O and one N"}, {"eV_higher": 0.32, "bonded_to": "three O and one N"}, {"eV_higher": 0.38, "bonded_to": "three O and one N"}, {"eV_higher": 0.43, "bonded_to": "three O and one N"}]}, "electrons": {"HSE06": {"oxide_edges_nearest_the_defect_in_the_clean_stack_eV": {"valence": -3.53, "conduction": 1.68}, "those_edges_as_the_layer_of_defects_shifts_them_eV": {"valence": -3.57, "conduction": 1.64}, "peaks_that_it_adds_in_that_gap": "none found", "bader_electrons_gained_by_the_electrode": 1.56, "bader_charges": {"B301": 2.35, "O121": -1.52, "O294": -1.5, "N97": -2.04}, "their_changes_from_the_clean_stack": {"O121": -0.29, "O294": -0.28, "N97": -0.42}, "spin_on_the_near_atoms_muB": 0.06, "shift_of_the_oxide's_bands_eV_by_distance_from_that_interface": {"5 Å": -0.05, "8 Å": -0.08, "11 Å": -0.07, "14 Å": -0.06, "18 Å": -0.04}}, "LAK": {"oxide_edges_nearest_the_defect_in_the_clean_stack_eV": {"valence": -2.86, "conduction": 1.42}, "those_edges_as_the_layer_of_defects_shifts_them_eV": {"valence": -2.92, "conduction": 1.36}, "peaks_that_it_adds_in_that_gap": "none found", "bader_electrons_gained_by_the_electrode": 1.57, "bader_charges": {"B301": 2.4, "O121": -1.53, "O294": -1.51, "N97": -2.07}, "their_changes_from_the_clean_stack": {"O121": -0.31, "O294": -0.3, "N97": -0.44}, "spin_on_the_near_atoms_muB": 0.0, "shift_of_the_oxide's_bands_eV_by_distance_from_that_interface": {"5 Å": -0.07, "8 Å": -0.1, "11 Å": -0.09, "14 Å": -0.07, "18 Å": -0.05}}, "r²SCAN": {"oxide_edges_nearest_the_defect_in_the_clean_stack_eV": {"valence": -2.76, "conduction": 1.39}, "those_edges_as_the_layer_of_defects_shifts_them_eV": {"valence": -2.82, "conduction": 1.34}, "peaks_that_it_adds_in_that_gap": "none found", "bader_electrons_gained_by_the_electrode": 1.54, "bader_charges": {"B301": 2.37, "O121": -1.51, "O294": -1.49, "N97": -2.02}, "their_changes_from_the_clean_stack": {"O121": -0.31, "O294": -0.31, "N97": -0.45}, "spin_on_the_near_atoms_muB": 0.0, "shift_of_the_oxide's_bands_eV_by_distance_from_that_interface": {"5 Å": -0.07, "8 Å": -0.09, "11 Å": -0.08, "14 Å": -0.07, "18 Å": -0.04}}, "PBEsol": {"oxide_edges_nearest_the_defect_in_the_clean_stack_eV": {"valence": -2.41, "conduction": 1.18}, "those_edges_as_the_layer_of_defects_shifts_them_eV": {"valence": -2.46, "conduction": 1.14}, "peaks_that_it_adds_in_that_gap": "none found", "bader_electrons_gained_by_the_electrode": 1.44, "bader_charges": {"B301": 2.28, "O121": -1.46, "O294": -1.44, "N97": -1.92}, "their_changes_from_the_clean_stack": {"O121": -0.31, "O294": -0.3, "N97": -0.43}, "spin_on_the_near_atoms_muB": 0.0, "shift_of_the_oxide's_bands_eV_by_distance_from_that_interface": {"5 Å": -0.06, "8 Å": -0.09, "11 Å": -0.08, "14 Å": -0.06, "18 Å": -0.04}}}, "run_times": ["survey of an interstitial's places with the learned potential PET-MAD (301 atoms): 137 s on 16 vCPUs (Intel Xeon).", "search of the defect's forms with the learned potential PET-MAD (301 atoms): 515 s on 16 vCPUs (Intel Xeon).", "relaxation with r²SCAN, 10 runs (300 to 301 atoms): 106 to 999 s each on 16 vCPUs (AMD EPYC, AMD EPYC 9755, Intel Xeon, Intel Xeon 6975P-C).", "single point with r²SCAN, 4 runs (300 to 301 atoms): 220 to 1,657 s each on 32 vCPUs (AMD EPYC, AMD EPYC 9755).", "relaxations with a learned potential, and not DFT (301 atoms): 15 s on one shared H100.", "single point with HSE06 (300 atoms): 459 s on one H200.", "run in the DFT code that needed a larger machine (301 atoms): 3,554 s on 60 vCPUs (AMD EPYC).", "single point with HSE06 (301 atoms): 478 s on one H100.", "single point with LAK, 2 runs (300 to 301 atoms): 577 to 1,835 s each on 32 vCPUs (AMD EPYC, AMD EPYC 9755).", "single point with PBEsol, 2 runs (300 to 301 atoms): 418 to 1,162 s each on 32 vCPUs (AMD EPYC, AMD EPYC 9755)."]}